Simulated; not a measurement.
{"formula": "MgIrCuZn", "space_group": "F-43m", "property": "Bader charges", "method": {"name": "r²SCAN, with Bader's analysis of the density", "program": "our DFT code", "known_error": "In our tests on over 100 crystals, our DFT code's and VASP's mean charges of an element differed by 0.01 e in the median, and by about 0.3 e at most, in perchlorates, where our DFT code's match a calculation with all the electrons."}, "notes": ["A Bader charge is not an oxidation state: in a salt it's usually smaller, and in an alloy it also counts how the atoms share the space.", "Our own script averages the atoms' charges, and gives any maximum of the density on a bond between two like atoms of a non-metal or metalloid to those atoms.", "Electrons between the atoms, as in an electride, count as an atom's unless the density has a maximum there.", "The values leave out spin–orbit coupling."], "structure": {"cell": {"a": 6.05}, "sites": [["Mg", "4a", 0, 0, 0], ["Ir", "4c", 0.25, 0.25, 0.25], ["Cu", "4d", 0.75, 0.75, 0.75], ["Zn", "4b", 0.5, 0.5, 0.5]], "relaxed_in": "r²SCAN", "starting_structure": "a calculated one from the Open Quantum Materials Database"}, "values": {"mean_charges_e": {"Mg": 1.6, "Ir": -1.69, "Cu": -0.22, "Zn": 0.31}, "mean_basin_volumes_Å3": {"Mg": 5.0, "Ir": 24.3, "Cu": 14.2, "Zn": 11.9}}, "ground_state": {"method": "r²SCAN", "program": "our DFT code", "energy_above_hull_meV_per_atom": 69, "magnetic_order": "none"}, "run_times": {"this_property": ["Our DFT code, r²SCAN single point with Bader charges (4 atoms, 16×16×16 k-mesh): 14 s on 4 vCPUs (AMD EPYC)."]}}